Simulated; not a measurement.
{"material": "amorphous Ta₅₄Al₂₉Ti₁₇ oxide", "family": "optical oxide films and glasses", "design": {"base": "Ta", "second": "Al", "second_percent": 29, "third": "Ti", "third_percent": 17, "fourth": null, "fourth_percent": 0}, "nominal_atomic_percent": {"Al": 9.28, "O": 68.0, "Ta": 17.28, "Ti": 5.44}, "method": "One cell of this glass, which learned potentials quenched from the melt and DFT then relaxed. One cell's values scatter about the glass's. Springs kept the hot anions from pairing. So fast a quench leaves more disorder than a real glass has, and the composition may really crystallise or unmix. VASP then calculated the cells in r²SCAN+rVV10 at one k-point, without spin. A cell counts as relaxed if no force is over 0.15 eV/Å. A learned potential proposes how the ions follow a strain or a field, and directions in which it slides are pinned. That can leave one cell's modulus a fifth too high. The moduli are Voigt's averages, an upper bound. Neighbours are counted within 1.32 times the cation's usual distance to its three nearest anions, and their means are over the cations. The mean bond length averages each kind of bond's median. The formation energy is from the elements' crystals and molecules, whose runs had their own cutoff and k-meshes, with no correction. The electrons' responses are plain r²SCAN's. The spectrum is of independent electrons on a finer mesh, with the empty bands raised by HSE06's shift. Tauc's line is fitted where α is 30,000 to 200,000 per cm, and no gap is given where it ends well below the cells' lowest transitions. The index is at 633 nm, from ε∞ in a finite field, with that spectrum's dispersion.", "check_against_measurements": {"summary": "Against measurements on dense films and bulk glasses of oxides and oxynitrides, this method's mean error, and its root-mean-square error in a change, were: density 1% low and 5% (45 cases); Young's modulus 18% low and 21% (29 cases); index 1% high and 3% (34 cases); dielectric constant κ 3% low and 37% (76 cases); Tauc gap 13% low and 23% (31 cases, and 1 with no value). Over amorphous materials of all sorts, they were 1% high and 2% for 50 bond lengths, and 1% high and 13% for 53 coordination numbers. No formation energy or thermal conductivity was compared.", "properties": {"density": {"bar": "met", "least_change_taken_as_resolved": "12%"}, "Young's modulus": {"bar": "missed, with an error in a change of 21% (23% among films), against a bar of 11% and 64% for predicting no change", "least_change_taken_as_resolved": "26%"}, "refractive index": {"bar": "missed, with an error in a change of 4.1% among films, against a bar of 3.5% and 19% for predicting no change", "least_change_taken_as_resolved": "7%"}, "dielectric constant κ": {"bar": "missed, with an error in a change of 37% (45% among films), against a bar of 15% and 90% for predicting no change", "least_change_taken_as_resolved": "57%"}, "Tauc gap": {"bar": "missed, with an error in a change of 23%, against a bar of 9% and 39% for predicting no change", "least_change_taken_as_resolved": "26%"}, "mean bond length": {"bar": "missed, with an error in a change of 2.7% among films, against a bar of 2% and 22% for predicting no change", "least_change_taken_as_resolved": "4%"}, "mean coordination number": {"bar": "missed, with an error in a change of 13% (15% among films), against a bar of 10% and 69% for predicting no change", "least_change_taken_as_resolved": "17%"}}}, "atoms_in_the_cell": {"Al": 9, "O": 66, "Ta": 17, "Ti": 5}, "density_g_per_cm3": 6.19, "youngs_modulus_gpa": 110.864, "mean_coordination": 5.452, "mean_bond_length_angstrom": 1.923, "formation_energy_ev_per_atom": -3.115, "static_dielectric_constant": 13.47, "refractive_index": 2.022, "tauc_gap_ev": 4.753, "bulk_modulus_gpa": 77.296, "shear_modulus_gpa": 43.96, "electronic_dielectric_constant": 3.938, "hse06_gap_between_levels_at_gamma_ev": 4.635, "failures": [], "structure_from_the_learned_potential": {"cubic_cell_side_angstrom": 10.789, "positions_angstrom": {"Al": [[1.7, 4.912, 0.074], [10.283, 1.562, 6.547], [9.887, 8.815, 3.17], [1.078, 9.68, 5.969], [9.518, 8.087, 5.845], [9.858, 6.435, 8.17], [6.134, 5.353, 0.63], [9.343, 5.545, 4.837], [4.699, 1.597, 8.426]], "O": [[5.547, 1.774, 9.97], [4.35, 7.822, 5.22], [2.1, 9.518, 0.634], [8.013, 9.036, 5.72], [1.92, 3.075, 2.956], [7.191, 10.564, 0.035], [9.264, 2.308, 7.935], [4.869, 5.244, 4.916], [2.278, 5.639, 7.366], [5.508, 5.473, 9.816], [4.508, 10.58, 3.475], [6.767, 0.342, 4.607], [9.838, 8.287, 7.66], [10.116, 4.53, 8.418], [9.08, 7.34, 3.999], [6.872, 1.168, 2.298], [2.284, 10.693, 5.305], [7.09, 6.92, 0.699], [7.219, 4.009, 0.823], [0.886, 2.419, 7.562], [0.068, 8.222, 1.821], [2.154, 0.559, 2.68], [1.631, 4.043, 9.305], [1.97, 8.501, 6.908], [4.69, 2.177, 2.068], [4.535, 7.096, 7.834], [1.456, 1.898, 0.057], [8.326, 10.507, 8.113], [8.153, 5.887, 8.482], [0.1, 0.756, 9.394], [9.072, 2.648, 2.753], [3.067, 3.928, 0.642], [3.869, 2.041, 4.747], [6.193, 7.722, 3.693], [9.898, 6.387, 6.286], [6.674, 6.662, 6.389], [3.022, 5.447, 2.708], [8.626, 4.188, 5.965], [3.903, 3.045, 7.812], [6.426, 2.929, 4.641], [3.413, 8.111, 2.681], [9.41, 10.559, 3.203], [5.098, 9.723, 1.052], [1.034, 9.298, 9.349], [9.148, 2.637, 10.488], [2.107, 3.683, 5.527], [0.316, 1.801, 4.974], [10.777, 8.893, 4.843], [0.094, 4.168, 0.471], [8.719, 1.145, 5.661], [6.811, 8.075, 9.271], [6.027, 1.289, 7.323], [3.236, 0.536, 8.738], [8.957, 5.589, 1.948], [8.247, 8.581, 1.992], [1.968, 6.616, 0.314], [9.435, 9.038, 10.306], [0.01, 10.664, 6.967], [5.626, 5.82, 2.279], [6.495, 4.318, 7.41], [2.457, 6.369, 4.863], [3.565, 0.708, 0.556], [10.762, 5.027, 3.936], [7.644, 5.405, 4.138], [5.77, 9.569, 6.642], [10.593, 6.802, 9.731]], "Ta": [[1.946, 0.162, 10.013], [5.394, 1.481, 3.792], [5.69, 0.81, 0.742], [10.737, 2.808, 9.487], [7.605, 6.819, 2.63], [4.286, 6.616, 3.549], [2.043, 1.47, 4.367], [3.127, 7.153, 6.586], [7.707, 8.787, 0.08], [1.773, 4.751, 3.995], [6.276, 6.462, 8.441], [6.514, 4.582, 5.497], [2.265, 3.753, 7.495], [3.473, 9.866, 2.056], [0.71, 7.974, 0.081], [9.03, 3.791, 1.286], [7.223, 0.073, 6.601]], "Ti": [[2.812, 2.39, 1.385], [10.001, 9.915, 8.537], [6.297, 8.242, 5.548], [8.439, 1.093, 3.704], [8.449, 3.963, 7.738]]}}, "structure_relaxed_by_dft": {"cubic_cell_side_angstrom": 10.737, "positions_angstrom": {"Al": [[1.74, 4.89, 0.096], [10.232, 1.559, 6.515], [9.827, 8.763, 3.15], [1.058, 9.653, 5.943], [9.459, 8.033, 5.823], [9.835, 6.386, 8.131], [6.036, 5.301, 0.656], [9.269, 5.491, 4.828], [4.678, 1.633, 8.347]], "O": [[5.518, 1.836, 9.886], [4.306, 7.786, 5.203], [2.134, 9.462, 0.604], [7.962, 8.991, 5.727], [1.907, 3.058, 2.911], [7.228, 10.601, 10.727], [9.22, 2.272, 7.9], [4.812, 5.203, 4.927], [2.156, 5.638, 7.324], [5.448, 5.415, 9.78], [4.505, 10.487, 3.495], [6.763, 0.312, 4.557], [9.784, 8.237, 7.632], [10.115, 4.49, 8.34], [9.008, 7.301, 3.993], [6.868, 1.172, 2.296], [2.271, 10.638, 5.249], [6.968, 6.904, 0.722], [7.139, 3.971, 0.88], [0.882, 2.388, 7.539], [0.092, 8.168, 1.826], [2.182, 0.569, 2.617], [1.656, 4.014, 9.284], [1.951, 8.504, 6.907], [4.694, 2.166, 2.061], [4.501, 7.028, 7.799], [1.484, 1.889, 0.047], [8.259, 10.447, 8.103], [8.134, 5.833, 8.487], [0.077, 0.739, 9.406], [9.058, 2.66, 2.751], [3.131, 3.907, 0.623], [3.853, 2.03, 4.728], [6.134, 7.689, 3.689], [9.849, 6.338, 6.259], [6.656, 6.611, 6.371], [2.963, 5.427, 2.662], [8.563, 4.157, 5.964], [3.894, 3.08, 7.728], [6.403, 2.898, 4.636], [3.434, 8.066, 2.626], [9.406, 10.519, 3.17], [5.177, 9.69, 1.032], [1.018, 9.245, 9.3], [9.054, 2.73, 10.378], [2.064, 3.653, 5.479], [0.3, 1.797, 4.939], [10.713, 8.851, 4.825], [0.135, 4.134, 0.498], [8.677, 1.138, 5.638], [6.757, 8.035, 9.223], [6.001, 1.313, 7.25], [3.241, 0.549, 8.655], [8.924, 5.613, 1.882], [8.194, 8.549, 1.996], [2.04, 6.593, 0.29], [9.36, 8.946, 10.273], [0.001, 10.622, 6.956], [5.572, 5.753, 2.312], [6.463, 4.281, 7.422], [2.423, 6.338, 4.839], [3.597, 0.688, 0.524], [10.654, 4.991, 3.877], [7.591, 5.35, 4.11], [5.703, 9.555, 6.593], [10.582, 6.732, 9.684]], "Ta": [[1.966, 0.154, 9.948], [5.387, 1.456, 3.776], [5.719, 0.854, 0.698], [10.715, 2.792, 9.462], [7.54, 6.779, 2.622], [4.239, 6.576, 3.547], [2.037, 1.478, 4.326], [3.075, 7.131, 6.57], [7.614, 8.775, 0.093], [1.722, 4.734, 3.95], [6.246, 6.396, 8.415], [6.471, 4.55, 5.502], [2.228, 3.751, 7.449], [3.516, 9.829, 2.026], [0.735, 7.922, 0.082], [8.98, 3.804, 1.282], [7.203, 0.076, 6.561]], "Ti": [[2.837, 2.374, 1.371], [9.932, 9.857, 8.527], [6.233, 8.206, 5.537], [8.431, 1.099, 3.673], [8.41, 3.92, 7.754]]}}, "run_times": ["melt and quench on the learned potential PET-MAD-S 1.6 (with VASP's single points, to correct its pressure), 6 runs (97 to 103 atoms): 5,691 to 6,583 s each on 4 vCPUs (AMD EPYC).", "r²SCAN+rVV10 relaxation in VASP, 6 runs (97 to 103 atoms): 444 to 2,624 s each on 16 vCPUs (AMD EPYC, Intel Xeon).", "r²SCAN response to a field in VASP, 4 runs (97 to 100 atoms): 1,545 to 2,789 s each on 16 vCPUs (AMD EPYC).", "r²SCAN+rVV10 force constants in VASP, 4 runs (97 to 100 atoms): 546 to 872 s each on 16 vCPUs (AMD EPYC, Intel Xeon).", "r²SCAN+rVV10 elastic constants in VASP, 6 runs (97 to 103 atoms): 770 to 1,611 s each on 16 vCPUs (AMD EPYC, Intel Xeon).", "HSE06 levels in VASP, 4 runs (97 to 100 atoms): 164 to 344 s each on 16 vCPUs (AMD EPYC, Intel Xeon).", "r²SCAN optical spectrum in VASP, 4 runs (97 to 100 atoms): 427 to 977 s each on 16 vCPUs (AMD EPYC, Intel Xeon).", "r²SCAN response to a field in VASP (again, by damped steps, as the Born charges had missed their sum rule) (100 atoms): 1,703 s on 16 vCPUs (Intel Xeon)."]}